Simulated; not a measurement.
{"series": "Selective deposition: a layer of each inhibitor on Si(100)-(2×1), with one OH and one H on each dimer, and every OH on the same side of the row", "what_changes": "the inhibitor", "about": "These values are gathered from the members' own records, and the series may have further members that aren't given here. A pair of members is compared in the methods that have both. The methods disagree on it if two put it in opposite orders, each by more than any stated margin, and it's otherwise too close to tell if one is within that margin. Signs are counted likewise. A percentage is null where the mean size is within the margin. Agreement between methods doesn't show that they're right.", "quantities": [{"quantity": "the energy of adding the first molecule, in eV", "methods_and_checks": ["Plane-wave PAW DFT on slabs in the DFT code, with no zero-point terms. Learned potentials proposed the packings, r²SCAN+rVV10 relaxed them, and any other method is a single point on those. Each energy is that of its own equation, and the full layer is by our own criterion. A lower packing may exist. This method's transition states missed our check against measurements: r²SCAN+rVV10 put 18 of 19, mostly of small molecules on silicon and metals, lower against the gas than experiments do, and was off by 0.38 eV on average (76% of their mean size, or 3.7 decades in a rate at 250 °C), and rev-vdW-DF2 by 0.30 eV (59%). A second check judged r²SCAN+rVV10's mean errors by pass marks that we fixed beforehand. Its measurements are mostly of small molecules, and its desorptions mostly of weakly bound ones, near 200 K. The 55 free-energy barriers to desorption from metals were 22% off, mostly too high, which passes, but is no better than guessing one value for all (rev-vdW-DF2 was 30% off, mostly too low, and misses). Without Au and Ag r²SCAN+rVV10's error is 32%, which would miss. The 31 on bare oxides and graphite were 18% off, which passes (rev-vdW-DF2 was 29% off, and misses). The 20 prefactors of desorption were 1.5 decades off, mostly too high, which only just passes, but is no better than guessing one value for all. The 16 free-energy barriers to a first reaction on metals were 26% off, mostly too low, which misses (rev-vdW-DF2 was 26% off, mostly too low, and misses). The 14 free-energy barriers to a layer's decomposition on metals were 51% off, mostly too high, which misses, and is no better than guessing one value for all (rev-vdW-DF2 was 50% off, and misses). The worst was four times too high, in a perfect layer that left its fragments no free site, and 3 more layers gave no value. The 10 chances that a precursor reacts at a collision were 4.2 decades off, too high in 8, which misses, and is no better than guessing one value for all (rev-vdW-DF2 was 4.0 decades off, too high in 8, and misses). About half of those references are our estimates from the dose that saturates a face, whereas the calculation is for its best site. The 12 chances that H₂ or CH₄ reacts at a collision with a metal were 1.6 decades off, too high in 12, which passes (rev-vdW-DF2 was 1.0 decades off, too high in 10, and passes). The 43 full layers' densities were 27% off, which misses. On metals the outcome was right for 42 of 43 molecules that react on heating, and 18 of 27 that leave whole, which misses. Another 5 of its slowest cases hadn't ended. No rate was checked for a precursor of Mo, Ru or Hf, on a native oxide, or for any precursor on a layer. These are calculated steps on ideal slabs, and no forecast of whether or where a film grows, even where the methods agree. A rule that we built on such steps called 22 of 50 published cases of selective deposition rightly (44%), where always saying “no selectivity” gets 25."], "members": [{"member": "BuSH [butanethiol]", "note": "BuSH + OH* → C₄H₉S* + H₂O, up to 3.4 per nm². Its own record lists a doubt.", "r²SCAN+rVV10": -0.21, "rev-vdW-DF2": -0.25, "optB88-vdW": -0.3, "HSE06-D3(BJ)": -0.4, "ωB97M-V": -0.24}, {"member": "SiMe₃(NMe₂) [(dimethylamino)trimethylsilane]", "note": "SiMe₃(NMe₂) + H* → SiC₃H₉* + C₂H₇N, up to 3.4 per nm².", "r²SCAN+rVV10": -0.95, "rev-vdW-DF2": -0.91, "optB88-vdW": -1.02, "HSE06-D3(BJ)": -1.03, "ωB97M-V": -0.99}, {"member": "aniline", "note": "aniline → C₆H₆N* + H*, up to 2.5 per nm². Each opens a bond of the face's. Its own record lists a doubt.", "r²SCAN+rVV10": -0.87, "rev-vdW-DF2": -0.73, "optB88-vdW": -0.94, "HSE06-D3(BJ)": -0.83, "ωB97M-V": -1.0}], "agreement": {"margin": 0.03, "all methods": {"on_each_member's_sign": {"agree": 3, "disagree": 0}, "on_each_pair's_order": {"agree": 2, "disagree": 0, "too_close_to_tell": 1}}, "rev-vdW-DF2 against r²SCAN+rVV10": {"on_each_member's_sign": {"agree": 3, "disagree": 0}, "on_each_pair's_order": {"agree": 3, "disagree": 0}, "mean_difference": 0.0467, "mean_absolute_difference_as_percent_of_the_mean_size": 10.8, "mean_absolute_difference_in_changes_between_members_as_percent_of_their_mean_size": 24.3}, "optB88-vdW against r²SCAN+rVV10": {"on_each_member's_sign": {"agree": 3, "disagree": 0}, "on_each_pair's_order": {"agree": 3, "disagree": 0}, "mean_difference": -0.0767, "mean_absolute_difference_as_percent_of_the_mean_size": 11.3, "mean_absolute_difference_in_changes_between_members_as_percent_of_their_mean_size": 2.7}, "HSE06-D3(BJ) against r²SCAN+rVV10": {"on_each_member's_sign": {"agree": 3, "disagree": 0}, "on_each_pair's_order": {"agree": 3, "disagree": 0}, "mean_difference": -0.0767, "mean_absolute_difference_as_percent_of_the_mean_size": 15.3, "mean_absolute_difference_in_changes_between_members_as_percent_of_their_mean_size": 31.1}, "ωB97M-V against r²SCAN+rVV10": {"on_each_member's_sign": {"agree": 3, "disagree": 0}, "on_each_pair's_order": {"agree": 2, "disagree": 0, "too_close_to_tell": 1}, "mean_difference": -0.0667, "mean_absolute_difference_as_percent_of_the_mean_size": 9.9, "mean_absolute_difference_in_changes_between_members_as_percent_of_their_mean_size": 13.5}}}, {"quantity": "the mean energy of adding a molecule, up to the full layer, in eV", "methods_and_checks": ["Plane-wave PAW DFT on slabs in the DFT code, with no zero-point terms. Learned potentials proposed the packings, r²SCAN+rVV10 relaxed them, and any other method is a single point on those. Each energy is that of its own equation, and the full layer is by our own criterion. A lower packing may exist. This method's transition states missed our check against measurements: r²SCAN+rVV10 put 18 of 19, mostly of small molecules on silicon and metals, lower against the gas than experiments do, and was off by 0.38 eV on average (76% of their mean size, or 3.7 decades in a rate at 250 °C), and rev-vdW-DF2 by 0.30 eV (59%). A second check judged r²SCAN+rVV10's mean errors by pass marks that we fixed beforehand. Its measurements are mostly of small molecules, and its desorptions mostly of weakly bound ones, near 200 K. The 55 free-energy barriers to desorption from metals were 22% off, mostly too high, which passes, but is no better than guessing one value for all (rev-vdW-DF2 was 30% off, mostly too low, and misses). Without Au and Ag r²SCAN+rVV10's error is 32%, which would miss. The 31 on bare oxides and graphite were 18% off, which passes (rev-vdW-DF2 was 29% off, and misses). The 20 prefactors of desorption were 1.5 decades off, mostly too high, which only just passes, but is no better than guessing one value for all. The 16 free-energy barriers to a first reaction on metals were 26% off, mostly too low, which misses (rev-vdW-DF2 was 26% off, mostly too low, and misses). The 14 free-energy barriers to a layer's decomposition on metals were 51% off, mostly too high, which misses, and is no better than guessing one value for all (rev-vdW-DF2 was 50% off, and misses). The worst was four times too high, in a perfect layer that left its fragments no free site, and 3 more layers gave no value. The 10 chances that a precursor reacts at a collision were 4.2 decades off, too high in 8, which misses, and is no better than guessing one value for all (rev-vdW-DF2 was 4.0 decades off, too high in 8, and misses). About half of those references are our estimates from the dose that saturates a face, whereas the calculation is for its best site. The 12 chances that H₂ or CH₄ reacts at a collision with a metal were 1.6 decades off, too high in 12, which passes (rev-vdW-DF2 was 1.0 decades off, too high in 10, and passes). The 43 full layers' densities were 27% off, which misses. On metals the outcome was right for 42 of 43 molecules that react on heating, and 18 of 27 that leave whole, which misses. Another 5 of its slowest cases hadn't ended. No rate was checked for a precursor of Mo, Ru or Hf, on a native oxide, or for any precursor on a layer. These are calculated steps on ideal slabs, and no forecast of whether or where a film grows, even where the methods agree. A rule that we built on such steps called 22 of 50 published cases of selective deposition rightly (44%), where always saying “no selectivity” gets 25."], "members": [{"member": "BuSH [butanethiol]", "note": "BuSH + OH* → C₄H₉S* + H₂O, up to 3.4 per nm². Its own record lists a doubt.", "r²SCAN+rVV10": -0.15, "rev-vdW-DF2": -0.19, "optB88-vdW": -0.28, "HSE06-D3(BJ)": -0.34, "ωB97M-V": -0.23}, {"member": "SiMe₃(NMe₂) [(dimethylamino)trimethylsilane]", "note": "SiMe₃(NMe₂) + H* → SiC₃H₉* + C₂H₇N, up to 3.4 per nm².", "r²SCAN+rVV10": -0.89, "rev-vdW-DF2": -0.81, "optB88-vdW": -0.97, "HSE06-D3(BJ)": -0.99, "ωB97M-V": -0.99}, {"member": "aniline", "note": "aniline → C₆H₆N* + H*, up to 2.5 per nm². Each opens a bond of the face's. Its own record lists a doubt.", "r²SCAN+rVV10": -0.83, "rev-vdW-DF2": -0.72, "optB88-vdW": -0.95, "HSE06-D3(BJ)": -0.85, "ωB97M-V": -1.0}], "agreement": {"margin": 0.03, "all methods": {"on_each_member's_sign": {"agree": 3, "disagree": 0}, "on_each_pair's_order": {"agree": 2, "disagree": 0, "too_close_to_tell": 1}}, "rev-vdW-DF2 against r²SCAN+rVV10": {"on_each_member's_sign": {"agree": 3, "disagree": 0}, "on_each_pair's_order": {"agree": 3, "disagree": 0}, "mean_difference": 0.05, "mean_absolute_difference_as_percent_of_the_mean_size": 12.3, "mean_absolute_difference_in_changes_between_members_as_percent_of_their_mean_size": 20.3}, "optB88-vdW against r²SCAN+rVV10": {"on_each_member's_sign": {"agree": 3, "disagree": 0}, "on_each_pair's_order": {"agree": 2, "disagree": 0, "too_close_to_tell": 1}, "mean_difference": -0.11, "mean_absolute_difference_as_percent_of_the_mean_size": 17.6, "mean_absolute_difference_in_changes_between_members_as_percent_of_their_mean_size": 6.8}, "HSE06-D3(BJ) against r²SCAN+rVV10": {"on_each_member's_sign": {"agree": 3, "disagree": 0}, "on_each_pair's_order": {"agree": 3, "disagree": 0}, "mean_difference": -0.103, "mean_absolute_difference_as_percent_of_the_mean_size": 16.6, "mean_absolute_difference_in_changes_between_members_as_percent_of_their_mean_size": 23.0}, "ωB97M-V against r²SCAN+rVV10": {"on_each_member's_sign": {"agree": 3, "disagree": 0}, "on_each_pair's_order": {"agree": 2, "disagree": 0, "too_close_to_tell": 1}, "mean_difference": -0.117, "mean_absolute_difference_as_percent_of_the_mean_size": 18.7, "mean_absolute_difference_in_changes_between_members_as_percent_of_their_mean_size": 12.2}}}]}